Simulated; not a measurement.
{"formula": "LiTl2RhCl6", "space_group": "P-3m1", "property": "orbital make-up of the electronic states", "method": {"name": "r²SCAN+rVV10, with Löwdin's projections of the states", "program": "our DFT code", "known_error": "In our tests on 61 crystals, our DFT code and VASP agreed within 0.05 eV on a centre and 1 point on a share nine times in ten, but another choice of orbitals often changes a share by 10 to 60% of itself, and typically moves a centre by 0.1 eV, or by 0.3 for an early metal's d and 0.7 for a metal's p."}, "notes": ["Our DFT code projects the states on free atoms' orbitals, made orthogonal by Löwdin's method, and our own script averages over energy, so counts and shares are approximate.", "A shell's centre is the mean energy of the middle 80% of its filled states, over all its element's atoms, and its marks are the means around their 10% and 90% points. Its count includes its share of the bonds, so a formally empty shell has one too.", "Energies are from the valence-band top, and states are counted down to −12 eV, or −17 for Tl 6s, Tl 6p and Cl 3p. A shell may have gaps between its marks, so its centre is a mean and needn't be a level. Weight in a distant band can pull a mark far out, and the centre too.", "The shares of the highest filled and the lowest empty state are means over any states that are degenerate with them. Those within 0.3 eV can differ, since a flatter band nearby can outweigh that state.", "The rest of the states lies in shells that aren't named, such as most elements' outer s, or in no orbital, as between the atoms. Most metals' empty p shells aren't projected on, so their neighbours' counts and shares take in part of that weight.", "These states are calculated without spin–orbit coupling, which would split Tl 6p.", "The remaining notes are on the crystal's structure and ground state.", "In our tests on compounds of Rh, Ir, Pd, Pt or Au with oxygen or a halogen, the gap in r²SCAN+rVV10 was typically 30 to 50% narrower than HSE06's, which may itself be too wide."], "values": {"filled_shells": {"Tl 6s": {"electrons_per_atom": 2.0, "centre_eV": -3.43, "lower_mark_eV": -5.1, "upper_mark_eV": -1.1}, "Tl 6p": {"electrons_per_atom": 0.7, "centre_eV": null, "lower_mark_eV": null, "upper_mark_eV": -0.9}, "Rh 4d": {"electrons_per_atom": 7.6, "centre_eV": -2.16, "lower_mark_eV": -4.6, "upper_mark_eV": -0.2}, "Cl 3p": {"electrons_per_atom": 5.4, "centre_eV": -2.61, "lower_mark_eV": -4.6, "upper_mark_eV": -1.0}}, "shares_within_0.3_eV_of_the_valence_band_top_percent": {"Rh 4d": 55, "Cl 3p": 39, "Tl 6s": 4, "Tl 6p": 2, "the rest": 1}, "shares_within_0.3_eV_of_the_conduction_band_bottom_percent": {"Rh 4d": 50, "Cl 3p": 38, "Tl 6p": 5, "the rest": 6}, "shares_of_the_highest_filled_state_percent": {"Rh 4d": 49, "Cl 3p": 43, "Tl 6s": 6, "Tl 6p": 1, "the rest": 1}, "shares_of_the_lowest_empty_state_percent": {"Rh 4d": 51, "Cl 3p": 33, "Tl 6p": 8, "Tl 6s": 1, "the rest": 8}}, "structure": {"cell": {"a": 6.807, "c": 5.9}, "sites": [["Li", "1a", 0, 0, 0], ["Tl", "2d", "1/3", "2/3", 0.2853], ["Rh", "1b", 0, 0, 0.5], ["Cl", "6i", 0.1624, 0.8376, 0.7303]], "relaxed_in": "r²SCAN+rVV10", "starting_structure": "a calculated one, made by putting other elements into a structure from the Materials Project or the Crystallography Open Database and relaxing it with the learned potential PET-OMat"}, "ground_state": {"method": "r²SCAN+rVV10", "program": "our DFT code", "energy_above_hull_meV_per_atom": 0, "magnetic_order": "none"}, "notes_on_the_results": {"notes": ["Part of Tl 6p lies far down, among the s bands, which pull its lower mark down to −15.0 eV, and can pull its centre too, which comes out at −5.48 eV, so neither is given as a value."]}, "run_times": {"this_property": ["Our DFT code, r²SCAN+rVV10 single point with density of states (10 atoms, 5×5×5 k-mesh, 10×10×10 k-mesh for the density of states): 22 s on 16 vCPUs (Intel Xeon)."]}}